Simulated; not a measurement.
{"formula": "Ba2TiO3(TeO3)", "space_group": "R3", "property": "orbital make-up of the electronic states", "method": {"name": "r²SCAN, with Löwdin's projections of the states", "program": "our DFT code", "known_error": "In our tests on 61 crystals, our DFT code and VASP agreed within 0.05 eV on a centre and 1 point on a share nine times in ten, but another choice of orbitals often changes a share by 10 to 60% of itself, and typically moves a centre by 0.1 eV, or by 0.3 for an early metal's d and 0.7 for a metal's p."}, "notes": ["Our DFT code projects the states on free atoms' orbitals, made orthogonal by Löwdin's method, and our own script averages over energy, so counts and shares are approximate.", "A shell's centre is the mean energy of the middle 80% of its filled states, over all its element's atoms, and its marks are the means around their 10% and 90% points. Its count includes its share of the bonds, so a formally empty shell has one too.", "What a shell has below the lowest energy that is counted, as in the 2s bands of N, O and F, is left out, so its count can be short.", "Energies are from the valence-band top, and states are counted down to −12 eV, or −17 for Ba 5p and Te 5s. A shell may have gaps between its marks, so its centre is a mean and needn't be a level. Weight in a distant band can pull a mark far out, and the centre too.", "The shares of the highest filled and the lowest empty state are means over any states that are degenerate with them. Those within 0.3 eV can differ, since a flatter band nearby can outweigh that state.", "The rest of the states lies in shells that aren't named, such as most elements' outer s, or in no orbital, as between the atoms. Most metals' empty p shells aren't projected on, so their neighbours' counts and shares take in part of that weight.", "The empty d shell of Ba is projected on for the shares, and not for the counts.", "The d shell of Ba is wide enough to take in part of the neighbours' states, so its weight in the filled states can be too high.", "These states are calculated without spin–orbit coupling, which would split Ba 5p and Te 5p.", "The remaining notes are on the crystal's structure and ground state.", "The gap in r²SCAN is typically 20 to 30% too narrow, by our tests."], "structure": {"cell": {"a": 5.92, "c": 15.01}, "sites": [["Ba", "3a", 0, 0, 0], ["Ba", "3a", 0, 0, 0.4925], ["Ti", "3a", 0, 0, 0.7446], ["Te", "3a", 0, 0, 0.2422], ["O", "9b", 0.1521, 0.8125, 0.842], ["O", "9b", 0.1506, 0.3578, 0.3545]], "relaxed_in": "r²SCAN", "starting_structure": "a calculated one from the Alexandria database"}, "values": {"filled_shells": {"Ba 5p": {"electrons_per_atom": 5.9, "centre_eV": -12.01, "lower_mark_eV": -12.2, "upper_mark_eV": -11.4}, "Ti 3d": {"electrons_per_atom": 2.1, "centre_eV": -3.64, "lower_mark_eV": -5.4, "upper_mark_eV": -1.7}, "Te 5s": {"electrons_per_atom": 1.4, "centre_eV": -8.42, "lower_mark_eV": -10.9, "upper_mark_eV": -0.5}, "Te 5p": {"electrons_per_atom": 1.8, "centre_eV": -5.7, "lower_mark_eV": -6.3, "upper_mark_eV": -2.8}, "O 2p": {"electrons_per_atom": 5.1, "centre_eV": -3.2, "lower_mark_eV": -5.6, "upper_mark_eV": -1.7}}, "shares_within_0.3_eV_of_the_valence_band_top_percent": {"O 2p": 64, "Te 5s": 19, "Ti 3d": 7, "Te 5p": 5, "Ba 5d": 1, "the rest": 5}, "shares_within_0.3_eV_of_the_conduction_band_bottom_percent": {"Ti 3d": 65, "O 2p": 12, "Te 5p": 11, "Ba 5d": 5, "the rest": 7}, "shares_of_the_highest_filled_state_percent": {"O 2p": 65, "Te 5s": 20, "Ti 3d": 8, "Te 5p": 3, "the rest": 4}, "shares_of_the_lowest_empty_state_percent": {"Ti 3d": 59, "O 2p": 11, "Ba 5d": 10, "Te 5p": 9, "Te 5s": 1, "the rest": 10}}, "ground_state": {"method": "r²SCAN", "program": "our DFT code", "energy_above_hull_meV_per_atom": 102, "magnetic_order": "none"}, "notes_on_the_results": {"notes": ["The highest energy at which Ba 5p holds most of the states is −11.77 eV, and the next band begins 0.65 eV above that."]}, "run_times": {"this_property": ["Our DFT code, r²SCAN single point with density of states, 2 runs (10 atoms, 5×5×5 k-mesh, 12×12×12 k-mesh for the density of states): 27 to 28 s each on 16 vCPUs (AMD EPYC).", "Of these, the runs added for the analysis of the shells (methods run: r²SCAN) used 7.2 vCPU-minutes.", "Of these, the runs added for the analysis of the band edges (methods run: r²SCAN) used 7.5 vCPU-minutes.", "A calculation may also rest on runs that weren't added for it."]}}